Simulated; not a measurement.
{"material": "amorphous SiO₂/largely crystalline HfO₂ with an oxide layer of 75% Yb and 25% Ba", "family": "dipole layers between amorphous silica and largely crystalline hafnia", "design": {"dopant": "Ba", "codopant": "Yb", "share": 75}, "added_cations_1e14_per_cm2": {"Ba": 1.81, "Yb": 5.44}, "method": "Learned potentials made this structure. NEP89 quenched the two films, and PET-MAD relaxed them, and then, with every mass set to 25 u, melted the middle of the stack at 5000 K, held it at 3200 K for 4.5 ps, cooled it to 1400 K in 9 ps and then to 100 K, and relaxed it. r²SCAN in VASP at 420 eV (PAW, Γ point, dipole correction) then relaxed it for up to 12 steps, towards 0.12 eV/Å. Atoms tagged 0 stayed where the potentials put them, and those tagged 2 moved as one body. A threshold shift is the vacuum step of a blank, which is the same stack with a layer of HfO₂, less this stack's. The learned potential is poor for open 4f shells, so it melted Lu in place of Yb, and only the DFT relaxation tells the two apart. There Yb is trivalent, with its 4f electrons held in the core, so their levels are left out of the gap. Our DFT code has no PAW file of Eu, Gd or Yb with 4f in the core, so VASP calculated these cells. The undoped ones are our DFT code's.", "check_against_measurements": "This method missed its check: for six elements, differences between mean shifts were 0.32 V off, where 0.25 was allowed and predicting no change gives 0.44. That supports a large change's direction, and not its size. The other quantities are unchecked. No measured shift was compared for Ba. No measured shift was compared for Yb.", "limits": "There is no silicon channel, gate metal or fixed charge, and the layer was put at the interface by hand. The potentials have no explicit long-range electrostatics. PET-MAD's energies favour large dipoles more than r²SCAN's do, so it probably exaggerates differences between layers. The slab's free faces can set its gap. The melt's height is fixed by an assumed volume for each oxide, which the added thickness mostly repeats.", "note": "This is one small glass. Its step scatters from glass to glass by 0.6 to 1.2 V, depending on the layer, so only the mean of many is a prediction. A state's shares are of its weight inside VASP's PAW spheres, and another division would give other shares.", "zero_of_the_shifts": "The blank only adds HfO₂ to HfO₂, which should shift nothing, yet its vacuum step lies 0.26 ± 0.05 V from that of the stack with no layer, for an unknown cause. So the zero of these shifts is unsure by about that much, and those from the blank were mostly more negative than the measured ones.", "threshold_shift_of_all_cells_V": {"mean": -0.688, "standard_error": 0.084, "cells": 128, "mean_from_the_stack_with_no_layer": -0.423}, "r2SCAN": {"vacuum_step_hafnia_less_silica_eV": -0.724, "slab_gap_eV": 4.227, "highest_filled_state_shares": {"O": 0.91, "Si": 0.0, "Hf": 0.07, "Yb": 0.01, "Ba": 0.0}, "lowest_empty_state_shares": {"O": 0.29, "Si": 0.05, "Hf": 0.42, "Yb": 0.22, "Ba": 0.02}, "threshold_shift_V": -0.899, "largest_force_left_eV_per_angstrom": 0.736, "dopants": {"Ba": {"effective_coordination_number": 5.47, "oxygen_bond_angstrom": 2.769, "share_of_its_oxygens_on_Si": 0.79, "share_of_its_oxygens_on_Hf": 0.5}, "Yb": {"effective_coordination_number": 5.22, "oxygen_bond_angstrom": 2.178, "share_of_its_oxygens_on_Si": 0.55, "share_of_its_oxygens_on_Hf": 0.66}}, "Si_O_Si_bridges": 39, "oxygens_on_one_Si": 18, "O_O_bonds": 0}, "structure_from_the_learned_potentials": {"cell_angstrom": [10.5, 10.5, 29.0], "elements": "O Si O Si O O O Si Si Si Si O O O O O O O Si O O O O O O O O Si Si O O O Si Si Si Si O O O O O Si O Si Si O O Si O O O Si Si Si O O Si O O O O O O O O O O Si Si O O Si O O O O Hf O Hf O Hf O O O O O O O Hf O O O O Hf O Hf Hf Hf Hf Hf O O O O O O O O Hf Hf O O O O O O O O Hf Hf O O Hf O Hf O O Hf O Hf O Hf O O Hf O Hf O Hf Hf O Hf O O O O O Yb O Yb O Ba Yb O Ba O O O O Yb O Yb Yb", "tags": "1110001101110111100011001101110100101100111100011110000000010000010000011221121111111212211212212211222212111121112221121222222221121121221211221111111111111111111", "positions_angstrom": [[0.299, 2.336, 10.755], [1.085, 0.665, 15.466], [6.101, 2.508, 9.498], [8.991, 2.382, 6.258], [5.299, 9.043, 7.157], [9.316, 6.219, 5.172], [10.118, 10.355, 15.199], [9.24, 2.245, 11.098], [4.609, 7.704, 7.74], [1.406, 3.538, 11.126], [5.19, 2.179, 10.834], [1.764, 0.0, 10.089], [9.418, 9.768, 7.519], [2.088, 7.904, 10.495], [7.148, 5.539, 9.765], [6.829, 6.026, 16.414], [4.184, 5.261, 9.472], [3.86, 3.095, 8.045], [1.38, 1.75, 6.617], [6.755, 5.609, 5.164], [2.213, 2.927, 12.341], [4.538, 7.949, 9.415], [10.026, 8.776, 5.171], [5.055, 3.831, 5.905], [5.188, 3.491, 11.767], [8.477, 1.356, 9.962], [8.08, 2.36, 7.612], [3.691, 8.12, 10.858], [9.529, 5.182, 11.196], [0.519, 4.798, 11.741], [10.437, 7.407, 7.369], [8.866, 4.832, 14.607], [5.292, 5.45, 5.838], [2.692, 6.386, 6.189], [2.738, 0.974, 9.263], [8.342, 5.941, 8.798], [4.234, 6.968, 11.919], [9.712, 5.662, 9.665], [0.071, 2.704, 6.53], [8.96, 0.892, 5.553], [1.993, 3.961, 9.678], [6.76, 8.53, 14.941], [3.706, 9.449, 11.805], [1.037, 9.132, 10.678], [9.948, 10.167, 6.021], [8.339, 5.241, 7.357], [8.464, 3.611, 5.339], [7.332, 1.672, 8.844], [8.746, 1.68, 12.515], [0.64, 9.681, 12.114], [6.08, 1.243, 11.81], [4.161, 2.634, 6.523], [5.199, 0.071, 7.672], [8.218, 5.172, 5.738], [0.951, 0.298, 6.018], [2.693, 2.35, 5.851], [10.4, 7.28, 5.739], [2.547, 5.174, 7.282], [3.906, 0.121, 8.65], [10.214, 8.763, 9.807], [8.208, 7.57, 8.638], [5.4, 6.366, 7.205], [3.919, 6.022, 5.155], [6.625, 0.3, 8.379], [1.715, 1.569, 8.18], [3.627, 1.713, 10.473], [4.995, 1.237, 6.546], [9.597, 8.398, 8.369], [3.162, 4.442, 8.61], [3.12, 7.67, 7.083], [1.366, 6.71, 5.337], [8.013, 5.814, 13.646], [7.463, 9.16, 16.29], [1.789, 9.714, 23.841], [1.79, 6.216, 23.845], [7.174, 2.072, 14.721], [4.186, 4.62, 19.595], [1.787, 2.714, 23.842], [6.696, 9.744, 18.09], [0.015, 2.726, 20.147], [4.186, 0.786, 19.703], [5.4, 0.914, 18.077], [0.042, 9.756, 20.238], [3.126, 9.424, 19.629], [5.254, 4.314, 17.874], [4.194, 4.466, 21.832], [1.686, 7.774, 14.662], [9.443, 4.472, 21.831], [2.939, 7.965, 23.417], [7.864, 3.448, 16.938], [9.998, 6.669, 15.983], [9.447, 7.964, 21.832], [5.391, 6.207, 20.296], [2.936, 0.965, 23.414], [6.714, 0.967, 22.028], [4.942, 6.309, 16.794], [0.353, 9.714, 22.312], [5.604, 6.216, 22.316], [0.316, 8.447, 15.888], [9.557, 7.87, 19.571], [9.44, 0.971, 21.829], [1.469, 4.466, 22.027], [9.48, 9.718, 23.78], [9.478, 2.719, 23.782], [3.705, 5.894, 15.266], [9.482, 6.216, 23.787], [1.688, 10.023, 16.498], [6.627, 9.598, 13.785], [6.541, 2.722, 18.274], [9.145, 1.005, 19.666], [6.718, 4.468, 22.026], [5.587, 9.706, 20.12], [2.592, 1.325, 18.751], [0.176, 8.31, 17.964], [4.19, 0.966, 21.832], [7.041, 6.216, 23.845], [4.231, 9.717, 23.789], [0.08, 6.206, 20.247], [8.622, 5.381, 16.725], [8.185, 0.967, 23.413], [8.194, 9.443, 19.367], [4.231, 6.214, 23.785], [8.19, 7.965, 23.416], [1.474, 7.966, 22.026], [2.936, 4.464, 23.416], [7.037, 2.718, 23.843], [6.721, 7.965, 22.028], [5.6, 2.717, 22.315], [7.04, 9.715, 23.842], [9.419, 4.555, 19.704], [5.528, 8.095, 17.972], [5.602, 9.715, 22.317], [7.981, 2.926, 19.685], [10.363, 1.008, 18.174], [0.351, 2.716, 22.313], [6.789, 4.913, 13.055], [8.188, 4.467, 23.415], [1.465, 0.965, 22.025], [7.003, 2.757, 12.997], [0.353, 6.217, 22.316], [8.497, 6.214, 18.762], [4.437, 7.897, 19.651], [4.196, 7.972, 21.835], [4.227, 2.716, 23.784], [2.148, 0.744, 14.294], [7.653, 7.302, 14.194], [10.168, 4.346, 17.868], [5.524, 5.442, 11.015], [5.178, 2.71, 20.056], [2.337, 0.656, 12.305], [8.641, 3.776, 11.208], [1.205, 4.925, 14.606], [1.411, 10.012, 18.607], [5.261, 7.962, 15.332], [7.99, 9.58, 11.897], [2.428, 4.084, 19.24], [7.838, 1.026, 17.904], [8.902, 6.217, 12.263], [3.653, 6.435, 18.46], [3.674, 7.615, 14.01], [0.608, 2.167, 15.953], [1.169, 2.812, 18.232], [8.776, 1.609, 16.057]]}, "structure_after_r2SCAN": {"cell_angstrom": [10.5, 10.5, 29.0], "elements": "O Si O Si O O O Si Si Si Si O O O O O O O Si O O O O O O O O Si Si O O O Si Si Si Si O O O O O Si O Si Si O O Si O O O Si Si Si O O Si O O O O O O O O O O Si Si O O Si O O O O Hf O Hf O Hf O O O O O O O Hf O O O O Hf O Hf Hf Hf Hf Hf O O O O O O O O Hf Hf O O O O O O O O Hf Hf O O Hf O Hf O O Hf O Hf O Hf O O Hf O Hf O Hf Hf O Hf O O O O O Yb O Yb O Ba Yb O Ba O O O O Yb O Yb Yb", "tags": "1110001101110111100011001101110100101100111100011110000000010000010000011221121111111212211212212211222212111121112221121222222221121121221211221111111111111111111", "positions_angstrom": [[0.286, 2.352, 10.67], [0.711, 0.109, 15.191], [6.109, 2.515, 9.483], [8.991, 2.382, 6.258], [5.299, 9.043, 7.157], [9.316, 6.219, 5.172], [9.775, 9.795, 14.78], [9.242, 2.282, 11.064], [4.609, 7.704, 7.74], [1.408, 3.491, 11.12], [5.252, 2.159, 10.85], [1.769, 0.033, 10.101], [9.418, 9.768, 7.519], [2.079, 7.904, 10.344], [7.157, 5.536, 9.768], [6.598, 5.45, 16.086], [4.185, 5.288, 9.43], [3.86, 3.095, 8.045], [1.38, 1.75, 6.617], [6.755, 5.609, 5.164], [2.148, 2.83, 12.366], [4.558, 7.934, 9.397], [10.026, 8.776, 5.171], [5.055, 3.831, 5.905], [5.196, 3.478, 11.765], [8.487, 1.354, 9.961], [8.08, 2.36, 7.612], [3.662, 8.073, 10.796], [9.552, 5.185, 11.182], [0.535, 4.761, 11.73], [10.437, 7.407, 7.369], [8.497, 4.324, 14.277], [5.292, 5.45, 5.838], [2.692, 6.386, 6.189], [2.758, 0.996, 9.271], [8.342, 5.941, 8.798], [4.081, 6.867, 11.841], [9.728, 5.683, 9.656], [0.071, 2.704, 6.53], [8.96, 0.892, 5.553], [2.038, 3.929, 9.701], [6.583, 8.257, 14.774], [3.68, 9.392, 11.733], [1.059, 9.132, 10.623], [9.948, 10.167, 6.021], [8.339, 5.241, 7.357], [8.464, 3.611, 5.339], [7.338, 1.664, 8.847], [8.838, 1.782, 12.534], [0.694, 9.614, 12.091], [6.225, 1.28, 11.793], [4.161, 2.634, 6.523], [5.199, 0.071, 7.672], [8.218, 5.172, 5.738], [0.951, 0.298, 6.018], [2.693, 2.35, 5.851], [10.4, 7.28, 5.739], [2.547, 5.174, 7.282], [3.906, 0.121, 8.65], [10.207, 8.788, 9.797], [8.208, 7.57, 8.638], [5.4, 6.366, 7.205], [3.919, 6.022, 5.155], [6.625, 0.3, 8.379], [1.715, 1.569, 8.18], [3.676, 1.695, 10.488], [4.995, 1.237, 6.546], [9.597, 8.398, 8.369], [3.162, 4.442, 8.61], [3.12, 7.67, 7.083], [1.366, 6.71, 5.337], [7.944, 5.73, 13.568], [7.154, 9.068, 16.095], [1.389, 9.194, 23.564], [1.39, 5.696, 23.568], [6.998, 1.707, 14.506], [3.807, 4.122, 19.308], [1.387, 2.194, 23.564], [6.287, 9.302, 17.948], [-0.352, 2.177, 19.875], [3.768, 0.282, 19.433], [4.986, 0.442, 17.834], [-0.341, 9.222, 19.964], [2.768, 8.881, 19.305], [4.99, 3.88, 17.665], [3.794, 3.947, 21.554], [1.4, 7.251, 14.472], [9.044, 3.952, 21.553], [2.54, 7.445, 23.139], [7.545, 2.87, 16.748], [9.82, 5.955, 15.733], [9.047, 7.444, 21.555], [5.007, 5.692, 20.038], [2.536, 0.445, 23.136], [6.315, 0.447, 21.751], [4.771, 5.839, 16.579], [-0.046, 9.194, 22.034], [5.205, 5.696, 22.038], [-0.094, 7.823, 15.572], [9.13, 7.323, 19.292], [9.04, 0.451, 21.552], [1.069, 3.947, 21.75], [9.08, 9.198, 23.502], [9.078, 2.199, 23.504], [3.537, 5.515, 15.067], [9.082, 5.696, 23.51], [1.232, 9.416, 16.21], [6.422, 9.135, 13.49], [6.181, 2.247, 18.097], [8.785, 0.457, 19.448], [6.319, 3.948, 21.748], [5.191, 9.223, 19.853], [2.156, 0.748, 18.508], [-0.316, 7.765, 17.653], [3.79, 0.446, 21.554], [6.641, 5.696, 23.567], [3.831, 9.197, 23.512], [-0.322, 5.693, 19.988], [8.358, 4.75, 16.476], [7.786, 0.447, 23.136], [7.801, 8.89, 19.152], [3.831, 5.694, 23.507], [7.79, 7.445, 23.138], [1.074, 7.446, 21.748], [2.536, 3.944, 23.138], [6.638, 2.198, 23.565], [6.321, 7.445, 21.75], [5.201, 2.197, 22.038], [6.64, 9.195, 23.565], [9.045, 4.022, 19.461], [5.28, 7.572, 17.753], [5.202, 9.195, 22.039], [7.595, 2.497, 19.497], [9.926, 0.411, 17.892], [-0.049, 2.197, 22.035], [6.586, 5.141, 12.909], [7.788, 3.947, 23.138], [1.065, 0.446, 21.747], [7.064, 2.846, 13.03], [-0.047, 5.697, 22.038], [8.139, 5.64, 18.471], [4.086, 7.378, 19.381], [3.796, 7.452, 21.557], [3.828, 2.196, 23.506], [1.954, 0.4, 14.244], [7.843, 7.178, 14.366], [9.824, 3.785, 17.645], [5.512, 5.441, 10.995], [4.767, 2.207, 19.792], [2.403, 0.568, 12.294], [8.628, 3.806, 11.166], [1.166, 4.408, 14.572], [1.01, 9.414, 18.317], [5.154, 7.544, 15.149], [8.287, 9.716, 12.133], [2.104, 3.576, 18.754], [7.417, 0.548, 17.878], [8.949, 6.184, 12.303], [3.345, 5.957, 18.177], [3.467, 7.279, 13.905], [0.151, 1.559, 15.739], [0.76, 2.224, 17.945], [8.393, 0.906, 15.95]]}, "run_times": ["melt and quench of 2 cells with the learned potential PET-MAD, 64 runs (163 atoms): 3,443 to 9,035 s each on 4 vCPUs (AMD EPYC, Intel Xeon).", "r²SCAN relaxation in VASP, 128 runs (163 atoms): 1,469 to 5,126 s each on 16 vCPUs (AMD EPYC, Intel Xeon).", "HSE06 single point in VASP, 4 runs (163 atoms): 1,320 to 2,649 s each on 16 vCPUs (AMD EPYC, Intel Xeon)."]}